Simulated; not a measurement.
{"formula": "C12H8Eu2N4O14", "space_group": "C2/c", "property": "orbital make-up of the electronic states", "method": {"name": "r²SCAN+rVV10, with Löwdin's projections of the states", "program": "our DFT code", "known_error": "In our tests on 61 crystals, our DFT code and VASP agreed within 0.05 eV on a centre and 1 point on a share nine times in ten, but another choice of orbitals often changes a share by 10 to 60% of itself, and typically moves a centre by 0.1 eV, or by 0.3 for an early metal's d and 0.7 for a metal's p."}, "notes": ["Our DFT code projects the states on free atoms' orbitals, made orthogonal by Löwdin's method, and our own script averages over energy, so counts and shares are approximate.", "A shell's centre is the mean energy of the middle 80% of its filled states, over all its element's atoms, and its marks are the means around their 10% and 90% points. Its count includes its share of the bonds, so a formally empty shell has one too.", "Energies are from the valence-band top, and states are counted down to −12 eV. A shell may have gaps between its marks, so its centre is a mean and needn't be a level. Weight in a distant band can pull a mark far out, and the centre too.", "The shares of the highest filled and the lowest empty state are means over any states that are degenerate with them. Those within 0.3 eV can differ, since a flatter band nearby can outweigh that state.", "The rest of the states lies in shells that aren't named, such as most elements' outer s, or in no orbital, as between the atoms. Most metals' empty p shells aren't projected on, so their neighbours' counts and shares take in part of that weight.", "The d shell of Eu is wide enough to take in part of the neighbours' states, so its weight in the filled states can be too high.", "These states are calculated without spin–orbit coupling, which would split Eu 4f.", "The remaining notes are on the crystal's structure and ground state.", "r²SCAN puts Eu's filled 4f levels too high, which narrows the gap of a compound of divalent Eu or closes it, and its volume can be 5% too small. It also binds trivalent Eu too weakly, by about 0.6 eV for each Eu atom beyond its usual error, in our test against measurement.", "Beside the open 4f shell of trivalent Ce, Eu or Yb, the gap in r²SCAN+rVV10 usually opens at the 4f levels, and was 4 to 8 times too narrow in our tests on five oxides.", "r²SCAN+rVV10 can choose the wrong magnetic order, or give one to a crystal that really has none."], "caution": "Some of these results are doubtful; see the notes after them.", "values": {"filled_shells": {"Eu 5d": {"electrons_per_atom": 1.2, "centre_eV": -4.11, "lower_mark_eV": -7.6, "upper_mark_eV": -1.3}, "Eu 4f": {"electrons_per_atom": 6.2, "centre_eV": -0.95, "lower_mark_eV": -1.7, "upper_mark_eV": -0.4}, "C 2p": {"electrons_per_atom": 2.2, "centre_eV": -5.64, "lower_mark_eV": -10.4, "upper_mark_eV": -0.6}, "O 2p": {"electrons_per_atom": 4.7, "centre_eV": -3.22, "lower_mark_eV": -7.0, "upper_mark_eV": -0.7}, "N 2p": {"electrons_per_atom": 3.6, "centre_eV": -4.75, "lower_mark_eV": -10.2, "upper_mark_eV": -1.4}, "H 1s": {"electrons_per_atom": 0.5, "centre_eV": -6.96, "lower_mark_eV": -10.1, "upper_mark_eV": -4.3}}, "shares_within_0.3_eV_of_the_valence_band_top_percent": {"C 2p": 43, "O 2p": 34, "Eu 4f": 17, "N 2p": 4, "the rest": 2}, "shares_within_0.3_eV_of_the_conduction_band_bottom_percent": {"Eu 4f": 86, "O 2p": 11, "N 2p": 1, "C 2p": 1, "the rest": 2}, "shares_of_the_highest_filled_state_percent": {"C 2p": 61, "O 2p": 29, "N 2p": 6, "Eu 4f": 2, "the rest": 1}, "shares_of_the_lowest_empty_state_percent": {"Eu 4f": 91, "O 2p": 5, "C 2p": 1, "N 2p": 1, "the rest": 2}, "other_spins_edge_below_the_valence_band_top_eV": 0.03, "other_spins_edge_above_the_conduction_band_bottom_eV": 3.1, "top_and_bottom_have_opposite_spins": false}, "structure": {"cell": {"a": 21.088, "b": 6.735, "c": 12.999, "beta": 104.47}, "sites": [["Eu", "8f", 0.1491, 0.0638, 0.1198], ["C", "8f", 0.0037, 0.0675, 0.9536], ["C", "8f", 0.0877, 0.4691, 0.2602], ["C", "8f", 0.1302, 0.3886, 0.4273], ["C", "8f", 0.1372, 0.2336, 0.3608], ["C", "8f", 0.1546, 0.4273, 0.5424], ["C", "8f", 0.171, 0.0409, 0.3815], ["O", "8f", 0.0465, 0.101, 0.6187], ["O", "8f", 0.0604, 0.1327, 0.9599], ["O", "8f", 0.1581, 0.3943, 0.0708], ["O", "8f", 0.1711, 0.2845, 0.6063], ["O", "8f", 0.1751, 0.0554, 0.7993], ["O", "8f", 0.1942, 0.0219, 0.9736], ["O", "8f", 0.2366, 0.3972, 0.8092], ["N", "8f", 0.0985, 0.4653, 0.8607], ["N", "8f", 0.1107, 0.2869, 0.2571], ["H", "8f", 0.0643, 0.4403, 0.6929], ["H", "8f", 0.0849, 0.3305, 0.8859], ["H", "8f", 0.2181, 0.3978, 0.7322], ["H", "8f", 0.2167, 0.2753, 0.8292]], "relaxed_in": "r²SCAN+rVV10", "starting_structure": "a measured one from the Crystallography Open Database"}, "ground_state": {"method": "r²SCAN+rVV10", "program": "our DFT code", "energy_above_hull_meV_per_atom": 109, "magnetic_order": "ferromagnetic", "kind_of_order_is_decided_in_this_method": false}, "notes_on_the_results": {"notes": ["What a shell has below the lowest energy that is counted, as in the 2s bands of N, O and F, is left out, so its count can be short. That limit may run through a band here, so the marks and centres of C 2p, N 2p and H 1s may depend on it.", "The remaining notes are on the crystal's structure and ground state.", "Its Eu has a moment of about 6 μB, which marks it as trivalent, or nearly so. The real trivalent ion has no moment in its ground state, since its orbital moment, which is left out here, cancels its spin. r²SCAN+rVV10 also puts its one empty majority-spin 4f level at or just above the Fermi level, which closes any real gap or makes it far too narrow.", "The magnetic order is undecided, since the lowest states are too close to rank with confidence."]}, "run_times": {"this_property": ["Our DFT code, r²SCAN+rVV10 single point with density of states (80 atoms, 75 k-points, 405-point k-mesh for the density of states, spin-polarised): 16 min on 16 vCPUs (AMD EPYC)."]}}